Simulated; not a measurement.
{"formula": "Cs3KAu2Bi2", "space_group": "Pm", "property": "effective masses", "method": {"name": "r²SCAN+rVV10 without spin–orbit coupling or phonons, as the bare bands' conductivity masses, averaged over each edge's carriers at 300 K", "program": "The DFT code and BoltzTraP2 26.3.1", "known_error": "In our tests against HSE06 with spin–orbit coupling, r²SCAN's mean masses were 8% off for the electrons of 12 semiconductors and 13% off for the holes of nine, which were mostly too light."}, "notes": ["A carrier's mass is the harmonic mean over directions.", "The distance to the next band is the least at one k-point, among the states within 0.1 eV of the edge.", "Spin–orbit coupling on its heavy atoms can change the masses markedly.", "Coordinates of k are in the reciprocal axes of the conventional cell."], "caution": "Some of these results are doubtful; see the notes after them.", "structure": {"cell": {"a": 6.548, "b": 7.156, "c": 7.433, "beta": 110.98}, "sites": [["Cs", "1a", 0, 0, 0], ["Cs", "1a", 0.3573, 0, 0.6857], ["Cs", "1b", 0.3161, 0.5, 0.4167], ["K", "1b", 0.6604, 0.5, 0.1007], ["Au", "2c", 0.8428, 0.2532, 0.5398], ["Bi", "1a", 0.6045, 0, 0.272], ["Bi", "1b", 0.0546, 0.5, 0.8282]], "relaxed_in": "r²SCAN+rVV10", "starting_structure": "a calculated one from the Open Quantum Materials Database"}, "values": {"electron_mass_mₑ": 0.33, "electron_masses_by_direction_mₑ": {"along b": 0.29, "at 2° from [101]": 0.34, "at 6° from [10−1]": 0.37}, "electron_density_of_states_mass_mₑ": 0.31, "effective_density_of_conduction_states_at_300_K_per_cm3": 4.3e+18, "conduction_bottom_at": "Γ", "distance_to_the_next_conduction_band_eV": 0.33, "hole_mass_mₑ": 2.1, "hole_masses_by_direction_mₑ": {"at 3° from a": 1.2, "along b": 2.4, "at 3° from the normal to the ab plane": 4.5}, "hole_density_of_states_mass_mₑ": 2.1, "effective_density_of_valence_states_at_300_K_per_cm3": 7.8e+19, "valence_top_at": "Γ", "distance_to_the_next_valence_band_eV": 0.49}, "ground_state": {"method": "r²SCAN+rVV10", "program": "dft", "energy_above_hull_meV_per_atom": 9, "magnetic_order": "none"}, "notes_on_the_results": {"notes": ["With spin–orbit coupling the valence top is at a point near k = (0.24, 0.41, 0.21), so the holes' masses may differ from these.", "The remaining notes are on the crystal's structure and ground state.", "The crystal's relaxation moved far from the starting structure.", "Spin–orbit coupling narrows the gap in r²SCAN+rVV10 little, if at all. In our tests on such compounds of Pb, Bi or Po, that gap was typically 20 to 30% narrower than HSE06's, which may itself be too wide."]}, "run_times": {"this_property": ["r²SCAN+rVV10 single point with band energies, 6 runs (8 atoms, 36 k-points): from 15 s (bands at 89 k-points) to 34 s (bands at 320 k-points) on 16 vCPUs, summing to 2.3 min.", "BoltzTraP2, band interpolation and Boltzmann transport (8 atoms, 5 bands, 657 irreducible k-points): 18 s on 4 vCPUs (AMD EPYC).", "Together these used 37 vCPU-minutes."]}}